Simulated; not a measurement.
{"property": "binding of a point defect to a dislocation", "host": "Si", "host_structure": "diamond-cubic", "dislocation": "Frank partial of vacancy type", "burgers_vector": "1/3⟨111⟩, 3.14 Å long", "line": "⟨110⟩", "fault_plane": "{111}", "form": "5/7 ring, with every atom fourfold (rings as seen along the line), which in r²SCAN lies 0.07 eV/Å above the lowest form found", "defect": "interstitial Pt", "series": ["Interstitials at the Frank partial of vacancy type in Si, by defect", "Interstitial Pt at the dislocations of Si, by dislocation", "Interstitial Pt at the Frank partial of vacancy type in diamond-cubic elements, by host"], "definition": "The defect's energy in the perfect crystal less that at its best place found at the core, each over the same cell without it, so that a positive value means attraction. The defect is defined by the atoms added and removed, and may take any shape. The main value has the Fermi level at the middle of each method's own gap, and on each side the charge that HSE06 makes stable there, among those found. The cores' own bands keep their filling.", "cell": "A periodic cell of 616 atoms, 15.4 Å long along the line, has two straight dislocations of opposite sign, joined by a ribbon of intrinsic stacking fault. Each lies 16 Å from the nearest other, and the cell was strained to cancel its mean stress, except along the line. One dislocation takes the defect.", "method": "Plane-wave PAW DFT in our DFT code, at 0 K, with no vibrations or spin–orbit coupling. Every run has a cutoff of 330 eV (the middle of its fade, and below the program's default for many elements) and Gaussian smearing of 0.01 eV. r²SCAN relaxed the structures, at its own lattice. The values in HSE06 and a dielectric-dependent r²SCAN hybrid (8.5% exact exchange, which is 1/ε∞ in r²SCAN) are single points on those. Each supercell's energy follows our DFT code's search for lower electronic states, magnetic ones included. The reference is a perfect supercell of 576 atoms with the same length along the line. Forces are under 0.02 eV/Å, at the k-point (¼, ¼, ¼). Charged cells have Kumagai and Oba's correction, with r²SCAN's static permittivity (a mean of 11.7), and the two cells are aligned by the potential at the atoms farthest from the cores. A charge counts only where our own test finds its carriers bound to the defect, and not spread through the cell or along a core. A carrier that only a hybrid's own relaxation would trap is missed.", "search": "At the core the learned potential PET-MAD made 96 relaxations, from unlike hollows and other places and from random leaps. At each charge of the main search another learned potential relaxed 76 starts. In 96 more in all, the interstitial had changed places with a near atom. DFT relaxed 16 structures: the lowest of those, and at other charges its own lowest. The perfect crystal was searched likewise, with 3 in DFT.", "known_errors": "This kind of calculation missed its small check against measurements. In Si, r²SCAN binds neutral O 44% and neutral B 90% more strongly than measured, and neutral Au 53% more weakly, though measurements average over sites. A weaker check of sites, mostly against images of nitride alloys, passed with 9 of 10: in eight cases in GaN, AlN and diamond (four from one experiment) r²SCAN puts the solute on the observed side of the core, as its size alone would, and in GaN it picks the dislocation that gathers more Al, but not the one that gathers more Mg. Binding energies in other hosts, and the charge levels, are unchecked. In 15 repeats, a cell with 1.8 times the atoms changed r²SCAN's binding by 0.025 eV (3%) on average, and by up to 0.08 eV (20%) for a charged dopant in GaAs. In 5, a longer line changed it by 0.016 eV (1%) on average. In 29 random cases, two searches from different seeds, one twice as wide and neither with exchanges of atoms, gave main values within 0.05 eV in 25. For a vacancy and an interstitial in SiC they differed by 0.6 and 0.7 eV (19 and 66%). In 6 cases the energy at some charge differed by over 0.1 eV, so the other charges and the levels are less sure. On 67 bindings in 14 semiconductors, r²SCAN in VASP differed by 0.024 eV (2%) on average, and at most by 0.18 eV (43%), for Cu in InP. That leaves out five in which VASP ended in another spin state, and those in which it gave no value. In 58 tests of r²SCAN, PBEsol and RPBE on small cells, these settings gave forces within 0.5% of those at 600 eV with the default cores.", "charge": {"at_the_core": 0, "in_the_perfect_crystal": 0}, "binding_energy_eV": {"r²SCAN": 2.0, "HSE06": 1.9, "dielectric-dependent r²SCAN hybrid": 1.94}, "agreement": "All find attraction. They span 0.10 eV, or 5% of their mean size.", "by_charge": {"+2": {"r²SCAN at the core": "leaves holes in a band", "r²SCAN in the perfect crystal": "not calculated"}, "0": {"r²SCAN at the core": "6 Si at 2.41–2.59 Å, 0.0 μB", "r²SCAN in the perfect crystal": "6 Si at 2.40 Å, 0.0 μB", "binding_eV": {"r²SCAN": 2.0, "HSE06": 1.9}}, "−1": {"r²SCAN at the core": "6 Si at 2.43–2.59 Å, 1.0 μB", "r²SCAN in the perfect crystal": "not calculated"}, "−2": {"r²SCAN at the core": "leaves electrons in a band", "r²SCAN in the perfect crystal": "not calculated"}}, "charge_levels": {"about": "Transitions between the charges that count, in eV above the perfect crystal's valence edge, so with no shallow, hydrogen-like ones. HSE06 has only the charges that r²SCAN makes stable, or nearly so, in or near its gap, at the core or in the crystal. The core's are given only within the window in which the clean core stays neutral, as judged by the clean array's bands and by opening a bond to trap two carriers.", "r²SCAN": {"crystal's_gap": 0.77, "in_the_perfect_crystal": "none found", "window": [0.15, 0.54], "at_the_core": "none found", "binding_eV_with_the_Fermi_level_at_the_window's_ends": [2.0, 2.0]}, "HSE06": {"crystal's_gap": 1.15, "in_the_perfect_crystal": "none found", "window": [0.17, 0.92], "at_the_core": {"0/−1": 0.8}, "binding_eV_with_the_Fermi_level_at_the_window's_ends": [1.9, 2.02]}}, "by_place": {"about": "r²SCAN's binding at each unlike place that it relaxed, with the charge 0 there and in the perfect crystal.", "columns": ["x from the core's middle (Å)", "y", "the clean site's volume (% over the crystal's)", "nearest atoms", "binding (eV)"], "rows": [[2.4, 0.3, 4.3, "6 Si at 2.41–2.59 Å", 2.0], [1.7, -1.0, 2.5, "5 Si at 2.32–2.52 Å", 1.95], [1.2, 1.4, 1.5, "5 Si at 2.31–2.87 Å", 1.72], [2.2, 1.2, 6.6, "7 Si at 2.37–2.93 Å", 1.55], [1.4, -1.8, 3.9, "5 Si at 2.29–2.57 Å", 1.14]]}, "structures_in_r²SCAN": {"about": "Of the main states. Atoms are given in Å from the guest, with z along the line, and at the core y normal to {111}. The crystal's nearest neighbours are 2.36 Å apart. An interstitial's clean site is the six nearest atoms of the clean cell. A Löwdin charge depends on its basis, and suits only a comparison of the two places.", "clean_core": {"period_ang": 3.85, "in_7.70_ang_of_line": {"rings_of_3_4_5_or_7_atoms": {"5": 4, "7": 6}, "atoms_without_their_four_usual_neighbours": {}}, "shortest_and_longest_bonds_ang": {"Si–Si": [2.26, 2.56]}, "least_and_greatest_bond_angle_deg": [85, 134]}, "at_the_core": {"ang_from_the_core's_middle": 2.4, "side": "away from the extra half-plane (stretched)", "clean_site's_Voronoi_volume_percent_over_the_crystal's": 4.3, "electron's_potential_energy_at_the_clean_site_over_the_far_atoms'_eV": -0.24, "nearest_atoms": "6 Si at 2.41–2.59 Å", "host_atoms_that_moved_over_0.3_bonds": 2, "Lowdin_charge_e": 0.47, "moment_added_to_the_cell_muB": 0.0, "atoms": ["Pt 0.00 0.00 0.00", "Si -0.22 0.81 -2.25", "Si -0.31 -1.19 2.11", "Si -0.71 -1.63 -1.72", "Si 2.25 -0.97 0.53", "Si 0.24 2.44 0.63", "Si -2.36 -0.31 1.03", "Si -3.17 0.95 -0.87", "Si -2.57 -0.34 -2.71", "Si 0.38 -0.90 -3.65", "Si 3.53 -0.17 -1.37", "Si -0.76 3.83 -1.05", "Si 2.50 3.18 0.63", "Si 0.46 -0.16 4.17"]}, "in_the_perfect_crystal": {"nearest_atoms": "6 Si at 2.40 Å", "host_atoms_that_moved_over_0.3_bonds": 0, "Lowdin_charge_e": 0.32, "moment_added_to_the_cell_muB": 0.0, "relaxation_volume_from_the_cell's_pressure_ang3": 14.0, "atoms": ["Pt 0.00 0.00 0.00", "Si 1.77 1.26 -1.03", "Si -0.59 -2.09 -1.03", "Si 0.59 2.09 1.03", "Si -1.77 -1.26 1.03", "Si -1.78 1.26 1.02", "Si 1.78 -1.26 -1.02", "Si -1.65 1.17 -2.85", "Si 1.65 -1.17 2.85", "Si 0.57 1.99 -2.91", "Si -1.68 -1.21 -2.91", "Si 1.68 1.20 2.91", "Si -0.57 -1.99 2.91", "Si -2.81 1.99 -0.96", "Si 2.81 -1.99 0.96"]}}, "run_times": ["r²SCAN relaxation of the host alone in the dipole's cell, with a search for lower electronic states, in our DFT code (616 atoms): 462 s on 32 vCPUs (AMD EPYC).", "a search of a defect's sites and shapes, with the learned potential PET-MAD, 2 runs (576 to 616 atoms): 460 to 1,038 s each on 16 vCPUs (AMD EPYC, Intel Xeon).", "r²SCAN relaxation of the defect in the dipole's cell, with a search for lower electronic states, in our DFT code, 16 runs (617 atoms): 40 to 232 s each on one H100.", "relaxations with a learned potential, and not DFT, 10 runs (577 to 617 atoms): 2 to 18 s each on one shared H100.", "r²SCAN relaxation of the host after the guest has left, in the dipole's cell, with a search for lower electronic states, in our DFT code, 4 runs (616 atoms): 30 to 43 s each on one H100.", "HSE06 single point of the defect in the dipole's cell, with a search for lower electronic states, in our DFT code, 2 runs (617 atoms): 62 s each on one H100.", "HSE06 single point of the host alone in the dipole's cell, with a search for lower electronic states, in our DFT code (616 atoms): 51 s on one H200.", "r²SCAN relaxation of carriers that the clean core traps, in the dipole's cell, with a search for lower electronic states, in our DFT code, 2 runs (616 atoms): 401 to 707 s each on 32 vCPUs (AMD EPYC).", "dielectric-dependent r²SCAN hybrid single point of the defect in the dipole's cell, with a search for lower electronic states, in our DFT code (617 atoms): 75 s on one H100.", "dielectric-dependent r²SCAN hybrid single point of the host alone in the dipole's cell, with a search for lower electronic states, in our DFT code (616 atoms): 67 s on one H200.", "r²SCAN relaxation of the host alone in the perfect supercell, with a search for lower electronic states, in our DFT code (576 atoms): 321 s on 32 vCPUs (AMD EPYC).", "r²SCAN relaxation of the defect in the perfect supercell, with a search for lower electronic states, in our DFT code, 3 runs (577 atoms): 34 to 40 s each on one H100.", "HSE06 single point of the defect in the perfect supercell, with a search for lower electronic states, in our DFT code (577 atoms): 55 s on one H100.", "HSE06 single point of the host alone in the perfect supercell, with a search for lower electronic states, in our DFT code (576 atoms): 47 s on one H100.", "dielectric-dependent r²SCAN hybrid single point of the defect in the perfect supercell, with a search for lower electronic states, in our DFT code (577 atoms): 65 s on one H100.", "dielectric-dependent r²SCAN hybrid single point of the host alone in the perfect supercell, with a search for lower electronic states, in our DFT code (576 atoms): 56 s on one H200."]}